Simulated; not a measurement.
{"formula": "WIr2", "space_group": "Cmcm", "property": "plasma frequency and Fermi velocity", "method": {"name": "r²SCAN", "program": "The DFT code and BoltzTraP2 26.3.1", "known_error": "In our tests on 28 metals, its plasma frequencies missed the measured ones by 13% in the median and were mostly too high, most of all in the magnets Fe and FeSn, at 1.7 and 2.6 times the measured."}, "notes": ["BoltzTraP2 interpolated the bands from 961 irreducible k-points. The sums over the Fermi surface are at 300 K, without spin–orbit coupling. The plasma frequency is Drude's, unscreened. All electrons are taken to have one mean free path λ, which isn't calculated. Correlations that make electrons heavier are left out."], "caution": "The crystal's structure or ground state is in some doubt; see the notes after the results.", "structure": {"cell": {"a": 3.883, "b": 11.64, "c": 3.895}, "sites": [["W", "4c", 0, 0.0885, 0.25], ["Ir", "4c", 0, 0.4203, 0.25], ["Ir", "4c", 0, 0.7485, 0.25]], "relaxed_in": "r²SCAN", "starting_structure": "a calculated one from the Alexandria database"}, "values": {"plasma_frequency_eV": 5.41, "rms_fermi_velocity_1e5_m_per_s": 5.37, "resistivity_times_mean_free_path_1e-16_ohm_m2": 9.73, "lowest_plasma_frequency_eV": 4.95, "highest_plasma_frequency_eV": 6.04, "resistivity_times_mean_free_path_along_best_axis_1e-16_ohm_m2": 7.8, "resistivity_times_mean_free_path_along_worst_axis_1e-16_ohm_m2": 12.0}, "ground_state": {"method": "r²SCAN", "program": "dft", "energy_above_hull_meV_per_atom": 100, "magnetic_order": "none"}, "notes_on_the_results": {"notes": ["The plasma frequency is 6.04 eV along c, 5.17 along a and 4.95 along b, with a root mean square of 5.41. On their own k-mesh, these sums have 0.57 states per eV and atom at the Fermi level.", "The resistivity times λ is 7.80 × 10⁻¹⁶ Ω m² along c, 10.4 along a and 12.0 along b, with a harmonic mean of 9.73.", "The remaining notes are on the crystal's structure and ground state.", "The crystal lies 100 meV per atom above another structure of this formula, one from Alexandria in space group Pnma."]}, "run_times": {"this_property": ["r²SCAN single point with band energies, 3 runs (6 atoms, 480 k-points): from 20 s (bands at 149 k-points) to 34 s (bands at 320 k-points) on 4 vCPUs (Intel Xeon), summing to 76 s.", "r²SCAN single point with band energies, 2 runs (6 atoms, 480 k-points): 5 s (bands at 375 k-points) and 11 s (bands at 961 k-points) on 16 vCPUs (Intel Xeon).", "BoltzTraP2, band interpolation and Boltzmann transport, 3 runs (6 atoms, 8 bands): from 9 s (149 irreducible k-points) to 15 s (961 irreducible k-points) on 4 vCPUs (AMD EPYC), summing to 34 s.", "Together these used 12 vCPU-minutes."]}}